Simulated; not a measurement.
{"formula": "Y8P3Te4S", "space_group": "R-3m", "property": "orbital make-up of the electronic states", "method": {"name": "r²SCAN+rVV10, with Löwdin's projections of the states", "program": "our DFT code", "known_error": "In our tests on 61 crystals, our DFT code and VASP agreed within 0.05 eV on a centre and 1 point on a share nine times in ten, but another choice of orbitals often changes a share by 10 to 60% of itself, and typically moves a centre by 0.1 eV, or by 0.3 for an early metal's d and 0.7 for a metal's p."}, "notes": ["Our DFT code projects the states on free atoms' orbitals, made orthogonal by Löwdin's method, and our own script averages over energy, so counts and shares are approximate.", "A shell's centre is the mean energy of the middle 80% of its filled states, over all its element's atoms, and its marks are the means around their 10% and 90% points. Its count includes its share of the bonds, so a formally empty shell has one too.", "Energies are from the Fermi level, and states are counted down to −17 eV. A shell may have gaps between its marks, so its centre is a mean and needn't be a level. Weight in a distant band can pull a mark far out, and the centre too.", "Densities of states are of both spins, and are converged to about 5%, except beside narrow peaks and in dips. Those at the Fermi level are averaged over about 0.1 eV, so beside a steep edge they take in its tail.", "The rest of the states lies in shells that aren't named, such as most elements' outer s, or in no orbital, as between the atoms. Most metals' empty p shells aren't projected on, so their neighbours' counts and shares take in part of that weight.", "The d shell of Y is wide enough to take in part of the neighbours' states, so its weight in the filled states and at the Fermi level can be too high.", "These states are calculated without spin–orbit coupling, which would split Te 5p."], "values": {"filled_shells": {"Y 4d": {"electrons_per_atom": 2.1, "centre_eV": null, "lower_mark_eV": null, "upper_mark_eV": -0.3}, "P 3p": {"electrons_per_atom": 3.9, "centre_eV": -3.46, "lower_mark_eV": -4.7, "upper_mark_eV": -2.7}, "Te 5s": {"electrons_per_atom": 1.6, "centre_eV": -12.36, "lower_mark_eV": -12.8, "upper_mark_eV": -11.7}, "Te 5p": {"electrons_per_atom": 4.6, "centre_eV": -3.95, "lower_mark_eV": -5.3, "upper_mark_eV": -2.6}, "S 3p": {"electrons_per_atom": 4.7, "centre_eV": -5.35, "lower_mark_eV": -5.9, "upper_mark_eV": -4.1}}, "states_at_the_fermi_level_per_eV_per_atom": 0.32, "mean_states_per_eV_per_atom_in_ranges_from_the_fermi_level": {"−1.5 to 0 eV": 0.21, "−0.3 to 0 eV": 0.38, "0 to 0.3 eV": 0.35, "0 to 1.5 eV": 0.46}, "shares_at_the_fermi_level_percent": {"Y 4d": 83, "Te 5p": 6, "P 3p": 3, "S 3p": 1, "the rest": 7}, "states_at_the_fermi_level_per_eV_per_atom_of_its_element": {"Y 4d": 0.54, "P 3p": 0.055, "Te 5s": 0.004, "Te 5p": 0.077, "S 3p": 0.042}}, "structure": {"cell": {"a": 8.191, "c": 21.029}, "sites": [["Y", "6c", 0, 0, 0.2366], ["Y", "18h", 0.1647, 0.8353, 0.097], ["P", "9d", 0.5, 0, 0.5], ["Te", "3a", 0, 0, 0], ["Te", "9e", 0.5, 0, 0], ["S", "3b", 0, 0, 0.5]], "relaxed_in": "r²SCAN+rVV10", "starting_structure": "a calculated one from the Alexandria database"}, "ground_state": {"method": "r²SCAN+rVV10", "program": "our DFT code", "energy_above_hull_meV_per_atom": 14, "magnetic_order": "none"}, "notes_on_the_results": {"notes": ["Part of Y 4d lies far down, among the s bands, which pull its lower mark down to −9.3 eV, and can pull its centre too, which comes out at −3.47 eV, so neither is given as a value.", "Within 1.5 eV of the Fermi level the density of states, per eV and atom and averaged over about 0.1 eV, is highest (0.66) at the upper end of that range. Within 1.5 eV of the Fermi level it is lowest (0.009) at the lower end of that range."]}, "run_times": {"this_property": ["Our DFT code, r²SCAN+rVV10 single point with density of states (16 atoms, 6×6×6 k-mesh, 10×10×10 k-mesh for the density of states): 48 s on 16 vCPUs (AMD EPYC)."]}}